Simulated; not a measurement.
{"formula": "Y2Rh4Sn3", "space_group": "Cmce", "property": "optical response and colour of a metal", "method": {"name": "r²SCAN", "program": "dft", "known_error": "In our tests on 21 metals, its reflectance near 633 nm missed the measured one by 4 percentage points in the median, but by 19 to 28 in copper, TiN and AuAl₂, and in an earlier test by 38 in VN."}, "notes": ["The spectrum is that of independent particles, without local fields or spin–orbit coupling. The free electrons' damping isn't calculated, but taken as 0.1 eV. The transitions between bands are smeared by 0.1 eV, and their lifetimes, which would smooth peaks and dips, are left out.", "A reflectance is a flat surface's at normal incidence, and the colour is that of its mirror reflection in daylight. They and ε are means over polarisations. The film is free-standing and has that mean ε, and the sunlight is AM1.5G. The sphere is far smaller than the wavelength, and a value for a range is a mean over photon energy.", "The lowest plasmon is taken as the first energy at which ε₁ rises through zero with an ε₂ under 2, or under 5 if that zero is sharp. The strongest peak of energy loss can lie far higher. Over 8 eV ε₁ often grazes zero, so the plasmon can be many eV wide, and another zero could have counted. Its energy hasn't been tested against measurement."], "values": {"unscreened_plasma_energy_of_free_electrons_eV": 2.95, "least_unscreened_plasma_energy_over_polarisations_eV": 2.44, "polarisation_of_plasmon_and_onset": "along b", "lowest_plasmon_eV": 13.98, "interband_onset_eV": null, "reflectance_percent": {"450 nm": 47, "550 nm": 53, "633 nm": 53, "650 nm": 53}, "permittivity_at_633_nm": {"ε1": -0.21, "ε2": 19}, "interband_ε2": {"0.5 eV": 66, "0.75 eV": 51, "1 eV": 37, "1.25 eV": 28, "1.5 eV": 22, "2 eV": 18, "3 eV": 11, "5 eV": 8.5}, "plasmonic_quality_−ε1/ε2_at_633_nm": 0.01, "colour_CIELAB": {"L*": 78, "a*": -2, "b*": 5, "C*": 5}, "sunlight_absorbed_by_an_opaque_piece_percent": 43, "daylight_through_a_10_nm_film_percent": 26, "width_of_hyperbolic_range_eV": 0.0, "absorption_of_a_small_sphere_in_water_um2_per_um3": {"400 to 700 nm": 18, "700 to 1350 nm": 5.8}, "mean_interband_ε2_from_800_to_2500_nm": 39}, "structure": {"cell": {"a": 5.944, "b": 16.008, "c": 7.366}, "sites": [["Y", "8f", 0, 0.1029, 0.4208], ["Rh", "8e", 0.25, 0.4298, 0.25], ["Rh", "8f", 0, 0.171, 0.0233], ["Sn", "4a", 0, 0, 0], ["Sn", "8e", 0.25, 0.2641, 0.25]], "relaxed_in": "r²SCAN", "starting_structure": "a calculated one from the Alexandria database"}, "ground_state": {"method": "r²SCAN", "program": "dft", "energy_above_hull_meV_per_atom": 40, "magnetic_order": "none"}, "notes_on_the_results": {"notes": ["The free electrons' plasma energy is 2.95 eV (2.4 along a, 3.6 along b and 2.7 along c). The plasmon is given for light polarised along b, where the crystal conducts best. That polarisation's ε₁ first rises through zero at 2.83 eV, but with an ε₂ of 9.4 that is too damped to count as a plasmon. The lowest zero that is sharp, or has little loss, is the plasmon at 13.98 eV.", "For light polarised along b, the ε₂ of the transitions between bands is already over 1 at 0.3 eV, the lowest energy that is looked at, so no onset is given. A clear window, in which it stays under 1 just above the plasmon, is looked for only where the plasmon lies under 5 eV.", "At 633 nm, by axis, ε is 0.75 + 19i along a, −2.5 + 18i along b and 1.1 + 19i along c. Depending on the polarisation, it reflects 52% along a, 55% along b and 52% along c, a contrast of 3 points.", "The absorption of a small sphere of it in water has no strong, clear peak between 0.5 and 5 eV, but rises to 54 μm² per μm³ by 5 eV. The sphere's plasmon needs ε₁ near −3.5 and a small ε₂.", "From 2.83 eV to 5.25 eV, ε₁ is negative for one polarisation and positive for another, and that is the widest of several such stretches. But to count as hyperbolic it has to be larger in size than ε₂ in both, and no such range is 0.05 eV wide. Within that stretch it comes nearest at 3.24 eV, where ε is 0.92 + 9.6i along a, 1.1 + 10i along b and −1.5 + 13i along c."]}, "run_times": {"this_property": ["r²SCAN single point with independent-particle optics (18 atoms, 162 k-points, 295 bands, k·p interpolation between the k-points): 96 s on 16 vCPUs (AMD EPYC)."]}}